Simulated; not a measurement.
{"material": "ErGa₃ on c-BN(001)", "family": "contacts to nitride semiconductors", "design": {"semiconductor": "c-BN", "face": "(001)", "contact": "ErGa3"}, "name": "ErGa₃ on c-BN(001)", "semiconductor": "c-BN", "semiconductor_face": "(001)", "contact": "ErGa3", "contact_structure": "relaxed from COD 1525486", "contact_space_group": "Pm-3m", "spin": "none, so any magnetic order is left out", "terminating_element": null, "segregated_element": null, "method": "Periodic cells of alternating semiconductor and contact, each with two interfaces and its own orientation of the contact, which takes the strain. The learned potential PET-MAD chose each cell's endings and arrangement. Our DFT code then relaxed all but the semiconductor's middle in r²SCAN (PAW, 480 eV). A barrier joins r²SCAN's Fermi level to the bulk's HSE06 band edges through the electrostatic potential in that middle, with spin–orbit coupling in the valence edge. It and the interface energy are means of the cell's two interfaces. The interface energy is against the bulk semiconductor and the strained contact, whose strain energy is the learned potential's, at the chemical potentials given, which are in the middle of any range that is left free, and against the pure element for any added atoms. That with no reservoir has each cell at the potentials that favour it least, of those that the two crystals allow. A relaxation has settled once its forces are under 0.12 eV/Å and the next step promises under 0.03 eV, or once they are under 0.35 eV/Å and two steps have gained under 0.03 eV.", "check_against_measurements": {"summary": "This method failed its comparison with measurements on such contacts. Against published electron barriers of 13 contacts on GaN and AlN, it was 1.16 eV off (root mean square), though studies of n-type and p-type layers differ by more than that among themselves. Within one study, the difference between two contacts was 1.00 eV off, which is worse than the 0.42 eV of predicting none. AlGaN₂, BN, most compounds and interface energies are unchecked. That comparison came before the search was made to favour stoichiometric faces, and a rerun of most of its cases was still worse than predicting none. The calculated gaps of GaN and AlN are 3.15 and 5.61 eV, against a measured 3.43 (Liu et al., MRS Proceedings) and 6.02 (Physical Review B 82, 075208, 2010). So these values are this method's, and aren't known to be a real contact's.", "properties": {}}, "known_limit": "Where our DFT code holds a lanthanide's 4f shell in the core, it uses pslibrary's PAW files with an added f projector. That projector was set by agreement with VASP, so a repeat in VASP isn't wholly independent.", "notes": ["with one cell, the barrier is that of the arrangement found, and another search could give a different one", "the 4f electrons of Er are held in the core, as for a trivalent atom", "every interface is clean and at 0 K; the search lets the outer 3 to 4 Å of each crystal mix, which for a reactive metal can take up most or all of the contact, as that may be only 11 Å thick", "the search is short and can miss the lowest arrangement, and the barriers have no image lowering or band bending", "the k-mesh is shifted to leave out the zone's centre, so states at a band's very edge aren't sampled; a negative barrier means that the Fermi level lies in the band, and its size is rough", "VASP supplied the band edges' small steps from the k-mesh to the true extrema, and the spin–orbit shift", "the learned potential was given Y in place of Er", "in choosing the cells, any more or less N than a stoichiometric face has was priced at whichever end of the semiconductor's range of chemical potentials favours it least"], "electron_barrier_eV": 3.19, "hole_barrier_eV": 2.59, "hse06_band_gap_eV": 5.78, "interface_energy_J_per_m2": 3.05, "interface_energy_with_no_reservoir_J_per_m2": 4.0, "values_are": "means over the cells", "cells_without_a_result": 0, "barrier_standard_error_eV": 0.47, "barrier_standard_error_is": "from the difference between a cell's two interfaces", "chemical_potentials_against_the_elements_eV": {"B": -1.32, "N": -1.32, "Er": -1.09, "Ga": -0.36}, "cells": [{"contact_face": "(100)", "contact_strains_percent": [-3.9, -3.9], "area_angstrom2": 32.6, "formula": "B51Er8Ga17N52", "electron_barrier_eV": 3.19, "hole_barrier_eV": 2.59, "interface_energy_J_per_m2": 3.05, "rough_electron_barriers_at_the_semiconductors_upper_and_lower_faces_from_the_field_in_its_middle_eV": [2.72, 3.65], "k_mesh": [6, 6, 1], "largest_force_eV_per_angstrom": 0.197, "relaxation_settled": true, "thickest_mixed_layer_angstrom": 0.0, "contact_atoms": 25, "contact_atoms_over_3.6_angstrom_from_the_semiconductors": 20, "structure_from_the_learned_potential": {"lattice_angstrom": [[2.555, 5.11, 0.0], [-5.11, 2.555, 0.0], [-0.323, -0.192, 35.634]], "species": ["Ga", "Ga", "Ga", "Ga", "Ga", "Er", "Er", "B", "N", "N", "N", "N", "B", "B", "B", "B", "B", "N", "N", "N", "N", "N", "B", "B", "B", "B", "B", "N", "N", "N", "N", "N", "B", "B", "B", "B", "B", "N", "N", "N", "N", "N", "B", "B", "B", "B", "B", "N", "N", "N", "N", "N", "B", "B", "B", "B", "B", "N", "N", "N", "N", "N", "B", "B", "B", "B", "B", "N", "N", "N", "N", "N", "B", "B", "B", "B", "B", "N", "N", "N", "N", "N", "B", "B", "B", "B", "B", "N", "N", "N", "N", "N", "B", "B", "B", "B", "B", "N", "N", "N", "N", "N", "B", "B", "B", "B", "B", "N", "N", "N", "Er", "Er", "Ga", "Ga", "Ga", "Ga", "Ga", "Ga", "Er", "Er", "Ga", "Ga", "Ga", "Ga", "Ga", "Ga", "Er", "Er"], "cartesian_positions_angstrom": [[0.439, 2.006, -14.101], [-0.436, 5.944, -14.059], [-1.853, 3.21, -14.068], [1.859, 4.771, -14.01], [-2.59, 5.254, -12.777], [-3.737, 2.643, -11.384], [0.113, 4.125, -11.325], [-2.46, 5.132, -10.752], [-2.016, 3.883, -10.2], [-0.032, 6.228, -9.995], [0.063, 1.448, -9.974], [-2.642, 6.345, -9.948], [-1.284, 1.301, -9.23], [-1.195, 6.346, -9.057], [-4.117, 3.887, -8.912], [-1.44, 3.837, -8.9], [1.524, 3.835, -8.856], [-3.829, 2.574, -8.156], [-1.292, 2.567, -8.147], [1.289, 5.104, -8.141], [-1.274, 5.102, -8.097], [1.278, 2.564, -8.092], [-2.564, 2.565, -7.211], [0.018, 5.106, -7.207], [0.002, 0.006, -7.193], [-0.034, 2.572, -7.19], [-2.54, 5.105, -7.152], [-2.552, 1.282, -6.328], [-0.011, 1.284, -6.314], [-2.548, 6.396, -6.301], [-0.003, 3.836, -6.308], [-2.557, 3.829, -6.297], [-1.285, 1.277, -5.4], [-1.267, 6.393, -5.4], [1.274, 3.835, -5.393], [-3.837, 3.831, -5.394], [-1.276, 3.834, -5.39], [-3.833, 2.555, -4.507], [1.277, 2.554, -4.513], [1.272, 5.112, -4.508], [-1.274, 2.553, -4.51], [-1.282, 5.115, -4.512], [-0.006, 5.11, -3.601], [-2.552, 2.555, -3.601], [-2.557, 5.111, -3.6], [-0.001, -0.0, -3.601], [0.003, 2.555, -3.6], [0.0, 6.387, -2.71], [-2.555, 3.832, -2.71], [-2.555, 6.387, -2.71], [0.0, 1.278, -2.71], [0.0, 3.832, -2.71], [1.278, 3.832, -1.807], [-1.278, 1.278, -1.807], [-1.278, 3.832, -1.807], [-1.278, 6.387, -1.807], [-3.832, 3.832, -1.807], [1.278, 5.11, -0.903], [-1.278, 2.555, -0.903], [-1.278, 5.11, -0.903], [-3.832, 2.555, -0.903], [-3.832, 5.11, -0.903], [-2.555, 5.11, 0.0], [0.0, 0.0, 0.0], [0.0, 2.555, 0.0], [0.0, 5.11, 0.0], [-2.555, 2.555, 0.0], [-2.555, 6.387, 0.903], [0.0, 1.278, 0.903], [0.0, 3.832, 0.903], [0.0, 6.387, 0.903], [-2.555, 3.832, 0.903], [-1.278, 3.832, 1.807], [-1.278, 6.387, 1.807], [-3.832, 3.832, 1.807], [1.278, 3.832, 1.807], [-1.278, 1.278, 1.807], [-1.278, 5.11, 2.71], [-3.832, 2.555, 2.71], [-3.832, 5.11, 2.71], [1.278, 5.11, 2.71], [-1.278, 2.555, 2.71], [-0.0, 2.547, 3.61], [-0.001, 5.117, 3.603], [-2.562, 2.555, 3.597], [-2.552, 5.121, 3.596], [0.008, 0.002, 3.616], [-2.564, 3.848, 4.49], [0.007, 3.832, 4.505], [-2.565, 1.282, 4.517], [-2.538, 6.39, 4.526], [-0.009, 1.268, 4.528], [-1.295, 3.833, 5.36], [1.314, 3.804, 5.403], [-1.308, 1.268, 5.414], [-3.836, 3.852, 5.412], [-1.261, 6.395, 5.455], [-1.316, 2.559, 6.262], [-3.798, 5.109, 6.309], [-1.24, 5.107, 6.361], [1.25, 5.108, 6.355], [-3.817, 2.581, 6.358], [0.0, 4.615, 7.006], [-2.534, 2.859, 7.105], [-0.004, 2.631, 7.132], [-0.066, 0.055, 7.337], [-2.534, 5.156, 7.423], [-0.113, 1.515, 8.161], [-2.53, 6.451, 8.192], [-2.427, 3.746, 8.213], [-0.481, 3.418, 9.46], [-4.164, 2.734, 9.644], [-0.949, 5.652, 11.908], [1.526, 4.425, 11.965], [-2.223, 3.095, 12.056], [0.266, 1.878, 12.077], [-1.639, 1.185, 13.795], [-2.875, 5.065, 13.683], [-0.341, 3.756, 14.603], [-4.17, 2.494, 14.57], [-1.049, 5.665, 16.857], [0.392, 1.87, 16.857], [1.615, 4.334, 16.859], [-2.283, 3.199, 16.861], [-1.604, 1.218, 18.464], [-2.89, 5.03, 18.918], [-0.323, 3.779, 19.228], [-4.168, 2.478, 19.26]]}, "structure_relaxed_in_r2scan": {"lattice_angstrom": [[2.555, 5.11, 0.0], [-5.11, 2.555, 0.0], [-0.399, -0.257, 34.836]], "species": ["Ga", "Ga", "Ga", "Ga", "Ga", "Er", "Er", "B", "N", "N", "N", "N", "B", "B", "B", "B", "B", "N", "N", "N", "N", "N", "B", "B", "B", "B", "B", "N", "N", "N", "N", "N", "B", "B", "B", "B", "B", "N", "N", "N", "N", "N", "B", "B", "B", "B", "B", "N", "N", "N", "N", "N", "B", "B", "B", "B", "B", "N", "N", "N", "N", "N", "B", "B", "B", "B", "B", "N", "N", "N", "N", "N", "B", "B", "B", "B", "B", "N", "N", "N", "N", "N", "B", "B", "B", "B", "B", "N", "N", "N", "N", "N", "B", "B", "B", "B", "B", "N", "N", "N", "N", "N", "B", "B", "B", "B", "B", "N", "N", "N", "Er", "Er", "Ga", "Ga", "Ga", "Ga", "Ga", "Ga", "Er", "Er", "Ga", "Ga", "Ga", "Ga", "Ga", "Ga", "Er", "Er"], "cartesian_positions_angstrom": [[0.457, 1.998, -14.117], [-0.398, 5.928, -14.092], [-1.818, 3.15, -14.092], [1.885, 4.796, -14.043], [-2.532, 5.251, -12.807], [-3.679, 2.647, -11.318], [0.199, 4.007, -11.196], [-2.422, 5.104, -10.728], [-1.879, 3.884, -10.271], [-0.043, 6.277, -10.008], [0.09, 1.412, -10.003], [-2.693, 6.303, -9.965], [-1.297, 1.288, -9.2], [-1.243, 6.333, -9.065], [-4.126, 3.879, -8.895], [-1.138, 3.828, -8.98], [1.231, 3.827, -8.943], [-3.84, 2.569, -8.165], [-1.272, 2.553, -8.148], [1.284, 5.115, -8.131], [-1.272, 5.106, -8.11], [1.276, 2.544, -8.084], [-2.55, 2.562, -7.255], [0.01, 5.129, -7.228], [-0.023, -0.001, -7.227], [-0.028, 2.543, -7.197], [-2.546, 5.097, -7.211], [-2.556, 1.288, -6.324], [-0.01, 1.269, -6.304], [-2.553, 6.39, -6.322], [-0.003, 3.833, -6.317], [-2.554, 3.825, -6.322], [-1.287, 1.275, -5.411], [-1.278, 6.391, -5.423], [1.276, 3.828, -5.42], [-3.831, 3.831, -5.419], [-1.28, 3.829, -5.419], [-3.834, 2.556, -4.516], [1.279, 2.553, -4.512], [1.273, 5.104, -4.51], [-1.279, 2.554, -4.51], [-1.278, 5.108, -4.518], [-0.004, 5.11, -3.614], [-2.558, 2.555, -3.614], [-2.553, 5.111, -3.616], [-0.0, -0.0, -3.615], [-0.0, 2.554, -3.614], [0.0, 6.387, -2.71], [-2.555, 3.832, -2.71], [-2.555, 6.387, -2.71], [0.0, 1.278, -2.71], [0.0, 3.832, -2.71], [1.278, 3.832, -1.807], [-1.278, 1.278, -1.807], [-1.278, 3.832, -1.807], [-1.278, 6.387, -1.807], [-3.832, 3.832, -1.807], [1.278, 5.11, -0.903], [-1.278, 2.555, -0.903], [-1.278, 5.11, -0.903], [-3.832, 2.555, -0.903], [-3.832, 5.11, -0.903], [-2.555, 5.11, 0.0], [0.0, 0.0, 0.0], [0.0, 2.555, 0.0], [0.0, 5.11, 0.0], [-2.555, 2.555, 0.0], [-2.555, 6.387, 0.903], [0.0, 1.278, 0.903], [0.0, 3.832, 0.903], [0.0, 6.387, 0.903], [-2.555, 3.832, 0.903], [-1.278, 3.832, 1.807], [-1.278, 6.387, 1.807], [-3.832, 3.832, 1.807], [1.278, 3.832, 1.807], [-1.278, 1.278, 1.807], [-1.278, 5.11, 2.71], [-3.832, 2.555, 2.71], [-3.832, 5.11, 2.71], [1.278, 5.11, 2.71], [-1.278, 2.555, 2.71], [-0.001, 2.55, 3.609], [-0.0, 5.107, 3.606], [-2.559, 2.555, 3.606], [-2.553, 5.118, 3.606], [0.004, 0.0, 3.619], [-2.563, 3.846, 4.499], [0.009, 3.828, 4.511], [-2.563, 1.272, 4.51], [-2.537, 6.39, 4.532], [-0.008, 1.272, 4.525], [-1.294, 3.835, 5.366], [1.314, 3.803, 5.419], [-1.312, 1.267, 5.412], [-3.835, 3.848, 5.424], [-1.255, 6.394, 5.459], [-1.308, 2.556, 6.262], [-3.811, 5.105, 6.322], [-1.254, 5.106, 6.358], [1.252, 5.11, 6.349], [-3.827, 2.577, 6.359], [-0.005, 4.652, 7.013], [-2.53, 2.855, 7.095], [-0.01, 2.573, 7.126], [-0.07, 0.031, 7.334], [-2.539, 5.151, 7.435], [-0.126, 1.493, 8.168], [-2.538, 6.451, 8.208], [-2.432, 3.727, 8.212], [-0.424, 3.454, 9.425], [-4.124, 2.765, 9.606], [-0.878, 5.59, 11.702], [1.418, 4.547, 11.906], [-2.142, 2.911, 11.916], [0.14, 1.86, 11.88], [-1.63, 1.194, 14.448], [-2.903, 5.004, 13.288], [-0.362, 3.745, 14.117], [-4.191, 2.432, 13.976], [-1.143, 5.616, 16.153], [0.42, 1.848, 16.151], [1.62, 4.221, 16.158], [-2.352, 3.256, 16.163], [-1.646, 1.197, 17.759], [-2.93, 4.995, 19.292], [-0.357, 3.74, 18.38], [-4.21, 2.444, 18.396]]}}], "notes_on_the_results": {"notes": ["the search could add or remove atoms at the chemical potentials given, as if from a reservoir, and the interface energy includes what that gained; had the two crystals been their only source, with pure elements left over, the same cells would give 4.00 J/m², or less if those elements reacted in turn"]}, "run_times": ["structure search with the learned potential PET-MAD (128 atoms): 631 s on 16 vCPUs (AMD EPYC).", "r²SCAN relaxation in our DFT code (128 atoms): 174 s on 16 vCPUs (AMD EPYC).", "r²SCAN single point in our DFT code (128 atoms): 377 s on 16 vCPUs (AMD EPYC)."]}